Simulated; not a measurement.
{"step": "SiIOCH(CH3)2* → CH3CH(CH3)O* + SiI*", "face": "Ti₅Si₃(0001)", "about": "Part of a network of reactions for the thermal atomic layer deposition of Ti5Si3 on itself. The slab was cut from the crystal at rev-vdW-DF2's lattice (a = 7.444, c = 5.105 Å), and is 7.7 Å thick, with its lowest 53% of atoms held and Si and Ti outermost. In rev-vdW-DF2 it had the lowest surface energy of 13 endings of 3 low-index faces that aren't polar, each in its smallest cell, at chemical potentials midway between those of the film's equilibria with its two neighbouring solids. It's a magnet in rev-vdW-DF2, with up to 0.3 μB on an atom, and the learned potentials that proposed its structures take no spin. In rev-vdW-DF2's tests of this slab with Cl, CO and an adatom, a finer k-mesh than the energies' moved an energy of adsorption by up to 0.005 eV (0.2%), and more held layers by 0.08 eV (3.8%), where the percentages are of those energies' mean size. The moments lie in the slab's held underside, and the calculated crystal has none. They vary by a few μB a cell with the method and the k-mesh, at little cost in energy. r²SCAN+rVV10 would make the clean slab a stronger magnet, and 10 meV an atom lower than without spin, but that state isn't used.", "method": "Plane-wave PAW DFT in our DFT code. rev-vdW-DF2 made the structures and vibrations, from starts that learned potentials proposed, and r²SCAN+rVV10, optB88-vdW and RPBE are single points on those structures. optB88-vdW is close kin to rev-vdW-DF2, so their agreement shows little, and RPBE has no dispersion, so it binds large fragments too weakly. A star marks what is adsorbed. Each fragment is alone in its cell on a clean face, where a film that grows is crowded and rough. Energies are electronic, with no zero-point energy unless they say so. The slab is Ti54Si36, with its lowest 48 atoms held, in a cell of 1.44 nm² by 25 Å, with a dipole correction. Its k-mesh is 2×2 shifted for structures and 3×3 shifted for energies, which are extrapolated from a Gaussian smearing of 0.2 eV. Each energy had a search for lower electronic states. rev-vdW-DF2's also tested for a magnet, and the other methods have spin only where it found one. Wavenumbers are with the slab held still, so by the reduced mass the stretch of a bond to one of its atoms is too low, by up to about half where that atom is much the lighter. Reactants and products are each at their lowest found, and apart, from runs that aren't among those timed here. Atoms count as bonded within 1.22 times the sum of their covalent radii plus 0.1 Å, and hollows of different stacking aren't told apart.", "search": "The learned potential PET-MAD began 18 scans and 40 guesses with the bonds half made, and refined the lowest, which it also tried at 24 other places. Another learned potential climbed from 32 copies of the lowest tops. DFT tried 3 of the lowest paths, and a lower one may exist. Moves between sites and conformers are taken to be faster than the step. One calculator jumped between all these structures, which is the likely cause of any warning on its trajectory's energy.", "known_errors": ["Against 15 barriers of small molecules on Ru, Rh, Ir and NiAl, derived from measurements (three are those of functionals that match molecular beams, one of them RPBE), the mean absolute error was 0.41 eV (46% of the mean size) in rev-vdW-DF2, 0.50 (55%) in r²SCAN+rVV10, 0.35 (39%) in optB88-vdW and 0.16 (18%) in RPBE. On average rev-vdW-DF2 put the 7 from the gas 0.56 eV (77%) too low, the 5 splittings on the surface 0.29 eV (31%) too low and the 3 recombinations 0.28 eV (22%) too high. In rev-vdW-DF2, 29 differences between them of over 0.2 eV (0.87 on average) were 58% off, and 86% had the right sign. So rev-vdW-DF2 missed our pass mark (0.2 eV and 25%, with differences under 50% off and 85% right in sign). RPBE met it. Trends between faces are barely tested. No measured case had a halogen, a precursor or a large ligand, or was on Mo or a silicide.", "A random 162 steps were searched again on PET-MAD alone, about three times as hard and from another seed. In rev-vdW-DF2 its top was over 0.1 eV lower (about 14% of a typical barrier) in 24, and that much higher in 11. Only 10 of the lower ones were converged saddles that lead to the products, and those were at most 0.5 eV lower.", "As a test of the program alone, VASP made r²SCAN+rVV10 single points on the same structures for 1099 steps of smaller fragments without spin. Its barriers differed from our DFT code's by a mean 0.004 eV (0.6% of their mean size), and by at most 0.03."], "outcome": "The top is a saddle that was converged on DFT's forces, with a negative curvature along its mode. DFT relaxations from its two sides gave the structures before and after it. Those could stop at 0.05 eV/Å, so either may be a shelf and no true minimum.", "top_above_the_reactants_eV": {"rev-vdW-DF2": 0.52, "r²SCAN+rVV10": 0.63, "optB88-vdW": 0.53, "RPBE": 0.44, "range": "0.19 eV, 36% of their mean size (0.11 eV without RPBE)"}, "reaction_energy_eV": {"rev-vdW-DF2": -0.75, "r²SCAN+rVV10": -0.77, "optB88-vdW": -0.67, "RPBE": -0.45, "range": "0.32 eV, 48% of their mean size (0.10 eV without RPBE)", "signs": "agree"}, "rates": {"about": "By transition-state theory, at kT/h over the highest in free energy of the top and the two sides, with no tunnelling, diffusion or count of equivalent paths. Where two fragments meet, a constant is per site, and is to be multiplied by both coverages. The adsorbate's atoms vibrate harmonically on a rigid slab, with imaginary modes and those under 50 cm⁻¹ raised to that, which understates the entropy of what is loosely bound.", "°C": [200, 300, 400], "forward": {"rev-vdW-DF2_zero_point_change_to_the_top_eV": -0.02, "rev-vdW-DF2_prefactor_over_the_top_at_300_°C_per_s": "8.4e+12", "log10_rate_constant_per_s": {"rev-vdW-DF2": [7.6, 8.6, 9.2], "r²SCAN+rVV10": [6.4, 7.6, 8.4], "optB88-vdW": [7.5, 8.5, 9.2], "RPBE": [8.4, 9.2, 9.8], "range": [2.0, 1.6, 1.4], "range_without_RPBE": [1.2, 1.0, 0.8]}}, "backward": {"rev-vdW-DF2_zero_point_change_to_the_top_eV": 0.0, "rev-vdW-DF2_prefactor_over_the_top_at_300_°C_per_s": "5.3e+12", "log10_rate_constant_per_s": {"rev-vdW-DF2": [-0.8, 1.6, 3.2], "r²SCAN+rVV10": [-2.3, 0.3, 2.2], "optB88-vdW": [-0.1, 2.1, 3.7], "RPBE": [3.2, 4.9, 6.1], "range": [5.5, 4.6, 3.9], "range_without_RPBE": [2.2, 1.8, 1.5]}}}, "in_rev-vdW-DF2": {"apart": {"SiIOCH(CH3)2*": "O to 1 Ti; Si to 3 Ti; I to 1 Ti", "CH3CH(CH3)O*": "O to 3 Ti", "SiI*": "Si to 1 Si and 3 Ti; I to 1 Ti"}, "along_the_path": {"before": {"eV_against_the_top_on_the_structures_mesh": -0.53, "parting_O11–Si12_Å": 1.75, "bonded": "O to 1 Ti; Si to 3 Ti; I to 1 Ti"}, "top": {"eV_against_the_top_on_the_structures_mesh": 0.0, "parting_O11–Si12_Å": 2.55, "bonded": "O to 1 Ti; Si to 1 Si and 3 Ti; I to 1 Ti"}, "after": {"eV_against_the_top_on_the_structures_mesh": -0.02, "parting_O11–Si12_Å": 2.97, "bonded": "O to 1 Ti; Si to 1 Si and 3 Ti; I to 1 Ti"}}, "at_the_top": {"bonds_to_the_slab_Å": {"O11–Ti(s)": [1.81], "Si12–Ti(s)": [2.38, 2.69, 2.82], "Si12–Si(s)": [2.92], "I13–Ti(s)": [2.95]}, "own_bonds_Å": {"C1–C5": 1.52, "C5–C7": 1.52, "C5–O11": 1.43, "Si12–I13": 2.53}, "bader_charge_e": -1.05, "bader_charges_e": {"C1": 0.02, "C5": 0.5, "C7": 0.03, "O11": -1.1, "Si12": -0.08, "I13": -0.43}, "work_function_eV": {"clean": 4.54, "with_it": 4.24}, "d_band_centre_of_the_bonded_atoms_when_clean_eV": 0.95, "moment_of_the_cell_μB": {"clean": 2.07, "with_it": 1.75}, "largest_move_of_a_slab_atom_Å": 0.4, "wavenumbers_cm-1": "110i 38 42 56 67 80 99 142 144 203 223 252 280 376 407 430 512 838 902 915 963 1097 1117 1149 1305 1319 1344 1360 1422 1427 1434 1448 2891 2938 2942 3007 3012 3017 3021", "structure_Å": "C1 0.00 0.00 3.56; H2 -0.11 -0.36 4.59; H3 -0.19 -0.84 2.87; H4 -0.76 0.77 3.37; C5 1.40 0.56 3.34; H6 1.56 1.42 4.01; C7 2.51 -0.46 3.56; H8 3.49 -0.02 3.33; H9 2.36 -1.34 2.90; H10 2.50 -0.80 4.61; O11 1.49 1.06 2.00; Si12 1.20 3.58 1.70; I13 3.43 4.00 2.82; Ti(s) 1.49 1.21 0.19; Ti(s) -0.14 3.96 -0.23; Ti(s) 3.14 3.96 -0.12; Si(s) 1.47 5.93 -0.02"}}, "doubts": ["Some of these results are doubtful; see the notes after them."], "notes_on_the_results": {"doubts": ["SiIOCH(CH3)2* has no spin in r²SCAN+rVV10, which would make the slab a stronger magnet. Its energy includes rev-vdW-DF2's change with spin less the clean slab's, of -0.01 eV.", "SiIOCH(CH3)2* had the program's warning on its electronic state: unconfirmed state.", "CH3CH(CH3)O* has no spin in r²SCAN+rVV10, which would make the slab a stronger magnet. Its energy includes rev-vdW-DF2's change with spin less the clean slab's, of -0.03 eV.", "CH3CH(CH3)O* had the program's warning on its electronic state: unconfirmed state.", "SiI* has no spin in r²SCAN+rVV10, which would make the slab a stronger magnet. Its energy includes rev-vdW-DF2's change with spin less the clean slab's, of -0.01 eV.", "SiI* had the program's warning on its electronic state: unconfirmed state.", "The top has no spin in r²SCAN+rVV10, which would make the slab a stronger magnet. Its energy includes rev-vdW-DF2's change with spin less the clean slab's, of -0.01 eV.", "The top had the program's warning on its electronic state: unconfirmed state."]}, "run_times": ["a search for a fragment's poses with the learned potential PET-MAD (103 atoms): 898 s on 16 vCPUs (AMD EPYC).", "a search for a step's saddles with the learned potential PET-MAD (103 atoms): 1,376 s on 16 vCPUs (AMD EPYC).", "rev-vdW-DF2 search for a saddle and its ends in our DFT code, with the learned potential PET-MAD choosing the steps, 2 runs (103 atoms): 1,644 to 2,095 s each on 16 vCPUs (AMD EPYC).", "rev-vdW-DF2 relaxation of a slab in our DFT code (90 atoms): 360 s on 16 vCPUs (AMD EPYC).", "rev-vdW-DF2 single point on a slab in our DFT code, with a search for lower electronic states, 4 runs (90 to 103 atoms): 38 to 9,352 s each on 16 vCPUs (AMD EPYC, Intel Xeon).", "r²SCAN+rVV10 single point on a slab in our DFT code, with a search for lower electronic states, 2 runs (90 to 103 atoms): 304 to 334 s each on 16 vCPUs (Intel Xeon).", "optB88-vdW single point on a slab in our DFT code, with a search for lower electronic states (90 atoms): 889 s on 16 vCPUs (AMD EPYC).", "RPBE single point on a slab in our DFT code, with a search for lower electronic states (90 atoms): 1,175 s on 16 vCPUs (AMD EPYC).", "searches for saddles and their ends with a learned potential, and not DFT (103 atoms): 34 s on one shared H100.", "rev-vdW-DF2 single point on a slab in our DFT code, with a search for lower electronic states (103 atoms): 976 s on 32 vCPUs (AMD EPYC).", "optB88-vdW single point on a slab in our DFT code, with a search for lower electronic states (103 atoms): 848 s on 32 vCPUs (AMD EPYC).", "RPBE single point on a slab in our DFT code, with a search for lower electronic states (103 atoms): 367 s on 32 vCPUs (AMD EPYC).", "rev-vdW-DF2 force constants of an adsorbate by finite differences in our DFT code, 3 runs (103 atoms): 1,069 to 2,394 s each on 16 vCPUs (AMD EPYC, Intel Xeon)."]}